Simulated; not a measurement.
{"formula": "Sr2Mg3Ga", "space_group": "R-3m", "property": "Bader charges", "method": {"name": "r²SCAN, with Bader's analysis of the density", "program": "our DFT code", "known_error": "In our tests on over 100 crystals, our DFT code's and VASP's mean charges of an element differed by 0.01 e in the median, and by about 0.3 e at most, in perchlorates, where our DFT code's match a calculation with all the electrons."}, "notes": ["A Bader charge is not an oxidation state: in a salt it's usually smaller, and in an alloy it also counts how the atoms share the space.", "Our own script averages the atoms' charges, and gives any maximum of the density on a bond between two like atoms of a non-metal or metalloid to those atoms.", "Electrons between the atoms, as in an electride, count as an atom's unless the density has a maximum there."], "values": {"mean_charges_e": {"Sr": 1.19, "Mg": -0.08, "Ga": -2.14}, "mean_basin_volumes_Å3": {"Sr": 23.3, "Mg": 26.2, "Ga": 46.4}}, "structure": {"cell": {"a": 6.204, "c": 15.438}, "sites": [["Sr", "6c", 0, 0, 0.3723], ["Mg", "9d", 0.5, 0, 0.5], ["Ga", "3a", 0, 0, 0]], "relaxed_in": "r²SCAN", "starting_structure": "a calculated one from the Alexandria database"}, "ground_state": {"method": "r²SCAN", "program": "our DFT code", "energy_above_hull_meV_per_atom": 60, "magnetic_order": "none"}, "run_times": {"this_property": ["Our DFT code, r²SCAN single point with Bader charges (6 atoms, 8×8×8 k-mesh): 12 s on 4 vCPUs (AMD EPYC)."]}}